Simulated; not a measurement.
{"formula": "C14H14Cl2CuN2O2", "space_group": "P-1", "property": "effective masses", "method": {"name": "r²SCAN+rVV10 without spin–orbit coupling or phonons, as the bare bands' conductivity masses, averaged over each edge's carriers at 300 K", "program": "The DFT code and BoltzTraP2 26.3.1"}, "notes": ["A carrier's mass is the harmonic mean over directions.", "The distance to the next band is the least at one k-point, among the states within 0.1 eV of the edge.", "A density-of-states mass is that of one band with both spins which would hold as many carriers.", "The moments are held in their order, which a real crystal may have lost at 300 K. Another order, even of nearly the same energy, can halve or double a heavy mass.", "Values are capped at 50 mₑ. A heavier mass is only rough, and the interpolation's noise can make it far too light.", "Coordinates of k are in the reciprocal axes of the conventional cell.", "The remaining notes are on the crystal's structure and ground state.", "r²SCAN binds monovalent Cu in oxides too weakly against divalent Cu and the metal, by about 0.1 eV for each Cu atom in our test against measurement. So it makes Cu₂O unstable against CuO and Cu, though the real one is stable. r²SCAN binds monovalent Cu in halides too weakly against divalent Cu and the metal, by 0.3 to 0.5 eV for each Cu atom in our tests against measurement. So it makes the real CuCl, CuBr and CuI unstable, and halides with less Cu too stable.", "Without a U, the gap in r²SCAN+rVV10 of a compound with moments on an open d shell can be several times too narrow.", "r²SCAN+rVV10 can choose the wrong magnetic order, or give one to a crystal that really has none."], "caution": "Some of these results are doubtful; see the notes after them.", "structure": {"cell": {"a": 7.315, "b": 7.236, "c": 7.883, "alpha": 99.33, "beta": 108.28, "gamma": 109.48}, "sites": [["N", "2i", 0.1875, 0.1472, 0.8888], ["H", "2i", 0.1746, 0.6344, 0.4545], ["H", "2i", 0.1601, 0.3322, 0.5213], ["H", "2i", 0.1761, 0.8319, 0.6166], ["H", "2i", 0.3033, 0.6687, 0.0512], ["H", "2i", 0.3993, 0.8754, 0.5544], ["H", "2i", 0.4512, 0.1507, 0.0869], ["H", "2i", 0.4514, 0.5719, 0.337], ["Cu", "1a", 0, 0, 0], ["C", "2i", 0.1045, 0.1973, 0.7341], ["C", "2i", 0.1293, 0.8666, 0.3414], ["C", "2i", 0.228, 0.8014, 0.5033], ["C", "2i", 0.2302, 0.2979, 0.6486], ["C", "2i", 0.394, 0.1946, 0.9619], ["C", "2i", 0.4455, 0.3474, 0.7248], ["C", "2i", 0.4706, 0.7049, 0.1161], ["O", "2i", 0.2328, 0.9687, 0.2677], ["Cl", "2i", 0.0299, 0.3122, 0.1711]], "relaxed_in": "r²SCAN+rVV10", "starting_structure": "a measured one from the Crystallography Open Database"}, "values": {"electron_mass_mₑ": 48, "electron_masses_by_direction_mₑ": {"at 13° from c": 26, "at 15° from the normal to the bc plane": "over 50", "at 15° from b": "over 50"}, "electron_density_of_states_mass_mₑ": 11, "effective_density_of_conduction_states_at_300_K_per_cm3": 8.8e+20, "conduction_bottom_at": "zone-boundary point k = (0.5, 0, −0.5)", "distance_to_the_next_conduction_band_of_its_spin_eV": 0.31, "distance_to_the_conduction_bottom_of_the_other_spin_eV": 0.33, "hole_mass_mₑ": 36, "hole_masses_by_direction_mₑ": {"at 6° from b": 19, "at 10° from the normal to the ab plane": 42, "at 15° from the normal to the bc plane": "over 50"}, "hole_density_of_states_mass_mₑ": 12, "effective_density_of_valence_states_at_300_K_per_cm3": 1e+21, "valence_top_at": "Γ", "distance_to_the_next_valence_band_of_its_spin_eV": 0.43, "distance_to_the_valence_top_of_the_other_spin_eV": 0.04}, "ground_state": {"method": "r²SCAN+rVV10", "program": "dft", "energy_above_hull_meV_per_atom": 233, "magnetic_order": "ferromagnetic", "kind_of_order_is_decided_in_this_method": false}, "notes_on_the_results": {"notes": ["Electrons, whose edge lies at the zone-boundary point k = (0.5, 0, −0.5): 25.5 mₑ at 13° from c, 72 at 15° from the normal to the bc plane and 100 at 15° from b, with a harmonic mean of 47.6. Their density-of-states mass, that of one band with both spins which would hold as many carriers as all their valleys do, is 10.7 mₑ. At the edge's own wavevector, the next band of its spin lies 0.52 eV higher. Among the states within 0.1 eV of the edge, that vertical distance falls to about 0.31 eV. The other spin's edge lies about 0.33 eV higher.", "Holes, whose edge lies at Γ: 19.0 mₑ at 6° from b, 42.3 at 10° from the normal to the ab plane and 150 at 15° from the normal to the bc plane, with a harmonic mean of 36.2. Their density-of-states mass, that of one band with both spins which would hold as many carriers as all their valleys do, is 11.6 mₑ. At the edge's own wavevector, the next band of its spin lies 0.75 eV lower. Among the states within 0.1 eV of the edge, that vertical distance falls to about 0.43 eV. The other spin's edge lies about 0.04 eV lower.", "HSE06 puts the conduction bottom at zone-boundary point k = (0, 0.5, 0), so the electrons' masses may differ from these.", "HSE06 puts the valence top at zone-boundary point k = (0.5, 0, 0), so the holes' masses may differ from these.", "The gap of these bands, 1.52 eV, is well under HSE06's, 3.26, but HSE06 can overstate the gaps of such compounds, so either may be the nearer.", "The remaining notes are on the crystal's structure and ground state.", "Its volume ends 6% smaller than in the measured structure from which it began. The calculation leaves out thermal and zero-point expansion.", "The magnetic order is undecided, since the lowest states are too close to rank with confidence. The spins lie 7.2 Å or more apart and hardly couple, so they would be paramagnetic at all but the lowest temperatures."], "on_the_method": {"known_error": "We have no test on magnets or on crystals of molecules or on bands as narrow as its electrons' and holes', whose masses depend strongly on the functional, and whose real carriers often hop as small polarons."}}, "run_times": {"this_property": ["r²SCAN+rVV10 single point with band energies, 5 runs (35 atoms, 150 k-points, spin-polarised): from 24 s (bands at 1 k-point) to 2.0 min (bands at 320 k-points) on 16 vCPUs, summing to 4.1 min.", "BoltzTraP2, band interpolation and Boltzmann transport (35 atoms, 7 bands, 131 irreducible k-points): 6 s on 4 vCPUs (AMD EPYC).", "Together these used 66 vCPU-minutes."]}}